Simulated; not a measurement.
{"formula": "TiF3", "space_group": "R-3c", "property": "magnetic order and moments", "units": {"net spin moment": "μB per formula unit", "spin moment of Ti": "μB"}, "notes": ["An atom's calculated moment is the spin within a sphere whose radius is about 0.4 of its shortest bond. That isn't what is measured: in an ionic crystal it leaves out part of the ion's spin, a tenth in one test. So no difference from a measured moment is worked out.", "The measured volume is a single paper's, mostly at room temperature, and other papers' can differ from it by 1 or 2%.", "A ground state's magnetic order is among collinear orders.", "A ground state's net spin moment is of the spins alone.", "A ground state's spin moment of Ti is of the spin within an atomic sphere.", "A hybrid's magnetic order is among a few collinear orders from r²SCAN's search.", "The starting structure is a measured one from the Crystallography Open Database, with 8 atoms in the primitive cell.", "The ground states with a U are in r²SCAN+U (U = 1.4 eV on Ti).", "Each ground state has the lowest of a few collinear magnetic orders, which needn't be the real crystal's.", "A method without structure_from relaxed the crystal itself. Its time sums all of its runs on this crystal, with any search of magnetic orders. A method with structure_from starts from that ground state, whose runs its time leaves out, and so does one with relaxed_again_from, which then relaxes the crystal by its own method. Runs on elements and free atoms, which many crystals share, are mostly left out too. Machines differ, so like runs' times can differ severalfold. K-points are counted before symmetry."], "notes_on_several_methods": [{"methods": ["LDA", "BLYP", "PBE", "PBEsol", "revPBE", "RPBE", "BEEF-vdW", "optB86b-vdW", "optB88-vdW", "PBE+D3", "rev-vdW-DF2", "revPBE+D3", "rVV10", "vdW-DF-cx", "vdW-DF2", "vdW-DF3-opt2", "revTPSS", "r²SCAN in ABINIT 10.8.3", "SCAN"], "note": "The ground state's runs didn't search the filling of the open d or f shell, so a state of lower energy, perhaps with a gap, may have been missed."}], "calculated": {"the local density approximation": [{"method": "LDA", "program": "our DFT code", "qualified_as": {"magnetic order": "undecided", "net spin moment": "in its own antiferromagnetic order"}, "values": {"magnetic order": "antiferromagnetic", "net spin moment": 0.0, "spin moment of Ti": 0.5}, "volume_above_measured_percent": -2.1, "vCPU_hours": 0.84, "longest_run": "Our DFT code, LDA relaxation (16 atoms, 196 k-points, spin-polarised, 7 steps): 41 s on 16 vCPUs (AMD EPYC)"}], "GGAs": [{"method": "BLYP", "program": "our DFT code", "values": {"magnetic order": "ferromagnetic", "net spin moment": 1.0, "spin moment of Ti": 0.73}, "volume_above_measured_percent": 7.9, "vCPU_hours": 1.0, "longest_run": "Our DFT code, BLYP relaxation (32 atoms, 256 k-points, spin-polarised, 4 steps): 59 s on 16 vCPUs (AMD EPYC)"}, {"method": "PBE", "program": "VASP 6.6.1", "values": {"magnetic order": "ferromagnetic", "net spin moment": 1.0, "spin moment of Ti": 0.72}, "volume_above_measured_percent": 5.6}, {"method": "PBE", "program": "our DFT code", "values": {"magnetic order": "ferromagnetic", "net spin moment": 1.0, "spin moment of Ti": 0.72}, "volume_above_measured_percent": 5.6, "vCPU_hours": 0.86, "longest_run": "Our DFT code, PBE relaxation (32 atoms, 105 k-points, spin-polarised, 7 steps): 28 s on 16 vCPUs (AMD EPYC)"}, {"method": "PBEsol", "program": "our DFT code", "values": {"magnetic order": "ferromagnetic", "net spin moment": 1.0, "spin moment of Ti": 0.7}, "volume_above_measured_percent": 2.0, "vCPU_hours": 0.59, "longest_run": "Our DFT code, PBEsol relaxation (32 atoms, 256 k-points, spin-polarised, 3 steps): 34 s on 16 vCPUs (AMD EPYC)"}, {"method": "PBEsol", "program": "VASP 6.6.1", "values": {"magnetic order": "ferromagnetic", "net spin moment": 1.0, "spin moment of Ti": 0.7}, "volume_above_measured_percent": 1.9}, {"method": "revPBE", "program": "our DFT code", "values": {"magnetic order": "ferromagnetic", "net spin moment": 1.0, "spin moment of Ti": 0.73}, "volume_above_measured_percent": 8.3, "vCPU_hours": 0.66, "longest_run": "Our DFT code, revPBE single point (8 atoms, 98 k-points, spin-polarised, light settings): 62 s on 4 vCPUs (AMD EPYC)"}, {"method": "RPBE", "program": "our DFT code", "values": {"magnetic order": "ferromagnetic", "net spin moment": 1.0, "spin moment of Ti": 0.74}, "volume_above_measured_percent": 9.1, "vCPU_hours": 1.1, "longest_run": "Our DFT code, RPBE single point (8 atoms, 98 k-points, spin-polarised, light settings): 62 s on 4 vCPUs (AMD EPYC)"}], "GGAs with dispersion forces": [{"method": "BEEF-vdW", "program": "VASP 6.6.1", "values": {"magnetic order": "ferromagnetic", "net spin moment": 1.0, "spin moment of Ti": 0.74}, "volume_above_measured_percent": 7.4}, {"method": "optB86b-vdW", "program": "VASP 6.6.1", "values": {"magnetic order": "ferromagnetic", "net spin moment": 1.0, "spin moment of Ti": 0.72}, "volume_above_measured_percent": -0.1}, {"method": "optB88-vdW", "program": "VASP 6.6.1", "values": {"magnetic order": "ferromagnetic", "net spin moment": 1.0, "spin moment of Ti": 0.72}, "volume_above_measured_percent": -1.7}, {"method": "PBE+D3", "program": "our DFT code", "values": {"magnetic order": "ferromagnetic", "net spin moment": 1.0, "spin moment of Ti": 0.72}, "volume_above_measured_percent": 4.4, "vCPU_hours": 1.5, "longest_run": "Our DFT code, PBE+D3 relaxation (16 atoms, 150 k-points, spin-polarised, 16 steps): 72 s on 16 vCPUs (AMD EPYC)"}, {"method": "rev-vdW-DF2", "program": "VASP 6.6.1", "values": {"magnetic order": "ferromagnetic", "net spin moment": 1.0, "spin moment of Ti": 0.72}, "volume_above_measured_percent": 4.0}, {"method": "revPBE+D3", "program": "our DFT code", "values": {"magnetic order": "ferromagnetic", "net spin moment": 1.0, "spin moment of Ti": 0.73}, "volume_above_measured_percent": -0.1, "vCPU_hours": 0.88, "longest_run": "Our DFT code, revPBE+D3 single point (32 atoms, 256 k-points, spin-polarised): 48 s on 16 vCPUs (Intel Xeon)"}, {"method": "rVV10", "program": "VASP 6.6.1", "values": {"magnetic order": "ferromagnetic", "net spin moment": 1.0, "spin moment of Ti": 0.72}, "volume_above_measured_percent": 4.6}, {"method": "vdW-DF-cx", "program": "VASP 6.6.1", "values": {"magnetic order": "ferromagnetic", "net spin moment": 1.0, "spin moment of Ti": 0.72}, "volume_above_measured_percent": 3.1}, {"method": "vdW-DF2", "program": "VASP 6.6.1", "values": {"magnetic order": "ferromagnetic", "net spin moment": 1.0, "spin moment of Ti": 0.73}, "volume_above_measured_percent": 9.0}, {"method": "vdW-DF3-opt2", "program": "VASP 6.6.1", "values": {"magnetic order": "ferromagnetic", "net spin moment": 1.0, "spin moment of Ti": 0.71}, "volume_above_measured_percent": 3.3}], "meta-GGAs": [{"method": "LAK", "program": "VASP 6.6.1", "qualified_as": {"magnetic order": "undecided"}, "caution": "Some of these results are doubtful; see the notes after them.", "values": {"magnetic order": "ferromagnetic", "net spin moment": 1.0, "spin moment of Ti": 0.71}, "volume_above_measured_percent": -5.8, "notes_on_the_results": {"notes": ["Another order, which lay 52 meV per Ti below parallel spins in the rougher runs, has no final run on this state's structure. So their lead may be smaller, and none is counted."]}}, {"method": "MS2", "program": "VASP 6.6.1", "values": {"magnetic order": "ferromagnetic", "net spin moment": 1.0, "spin moment of Ti": 0.71}, "volume_above_measured_percent": 3.3, "notes_on_the_results": {"notes": ["Its relaxed structure has space group C2/c."]}}, {"method": "OFR2", "program": "VASP 6.6.1", "qualified_as": {"magnetic order": "its energy against the other sort of order wasn't established", "net spin moment": "in its own antiferromagnetic order"}, "values": {"magnetic order": "antiferromagnetic", "net spin moment": 0.0, "spin moment of Ti": 0.69}, "volume_above_measured_percent": -7.7}, {"method": "revTPSS", "program": "VASP 6.6.1", "values": {"magnetic order": "ferromagnetic", "net spin moment": 1.0, "spin moment of Ti": 0.72}, "volume_above_measured_percent": 4.3}, {"method": "r²SCAN", "program": "our DFT code", "values": {"magnetic order": "ferromagnetic", "net spin moment": 1.0, "spin moment of Ti": 0.72}, "volume_above_measured_percent": -1.9, "vCPU_hours": 2.4, "longest_run": "Our DFT code, r²SCAN relaxation (32 atoms, 54 k-points, spin-polarised, 13 steps): 2.4 min on 16 vCPUs (Intel Xeon)"}, {"method": "r²SCAN", "program": "VASP 6.6.1", "values": {"magnetic order": "ferromagnetic", "net spin moment": 1.0, "spin moment of Ti": 0.71}, "volume_above_measured_percent": -1.0}, {"method": "r²SCAN+D3", "program": "our DFT code", "values": {"magnetic order": "ferromagnetic", "net spin moment": 1.0, "spin moment of Ti": 0.72}, "volume_above_measured_percent": -9.3, "vCPU_hours": 6.0, "longest_run": "Our DFT code, r²SCAN+D3 relaxation (8 atoms, 7×7×7 k-mesh, spin-polarised, 19 steps): 6.8 min on 16 vCPUs (Intel Xeon)"}, {"method": "r²SCAN+D4", "program": "our DFT code", "values": {"magnetic order": "ferromagnetic", "net spin moment": 1.0, "spin moment of Ti": 0.72}, "volume_above_measured_percent": -3.9, "vCPU_hours": 3.0, "longest_run": "Our DFT code, r²SCAN+D4 relaxation (8 atoms, 7×7×7 k-mesh, spin-polarised, 12 steps): 4.1 min on 16 vCPUs (Intel Xeon)"}, {"method": "r²SCAN+rVV10", "program": "our DFT code", "values": {"magnetic order": "ferromagnetic", "net spin moment": 1.0, "spin moment of Ti": 0.72}, "volume_above_measured_percent": -10.7, "vCPU_hours": 6.9, "longest_run": "Our DFT code, r²SCAN+rVV10 relaxation (8 atoms, 7×7×7 k-mesh, spin-polarised, 20 steps): 6.8 min on 16 vCPUs (AMD EPYC)"}, {"method": "r²SCAN-L", "program": "VASP 6.6.1", "qualified_as": {"net spin moment": "in its own antiferromagnetic order"}, "values": {"magnetic order": "antiferromagnetic", "net spin moment": 0.0, "spin moment of Ti": 0.69}, "volume_above_measured_percent": -3.0}, {"method": "SCAN", "program": "VASP 6.6.1", "values": {"magnetic order": "ferromagnetic", "net spin moment": 1.0, "spin moment of Ti": 0.72}, "volume_above_measured_percent": 2.3}], "functionals with a Hubbard U": [{"method": "r²SCAN+U", "program": "our DFT code", "values": {"magnetic order": "ferromagnetic", "net spin moment": 1.0, "spin moment of Ti": 0.72}, "volume_above_measured_percent": -4.9, "vCPU_hours": 1.7, "longest_run": "Our DFT code, r²SCAN+U relaxation (8 atoms, 108 k-points, spin-polarised, 24 steps): 84 s on 4 vCPUs (AMD EPYC)", "notes_on_the_results": {"notes": ["Its relaxed structure has space group C2/c."]}}], "hybrid functionals": [{"method": "B3LYP", "program": "our DFT code", "qualified_as": {"magnetic order": "undecided"}, "values": {"magnetic order": "ferromagnetic", "net spin moment": 1.0, "spin moment of Ti": 0.72}, "volume_above_measured_percent": 7.2, "vCPU_hours": 6.3, "longest_run": "Our DFT code, B3LYP single point (16 atoms, 32 k-points, spin-polarised): 4.7 min on 16 vCPUs (AMD EPYC)"}, {"method": "HSE06", "program": "our DFT code", "qualified_as": {"magnetic order": "undecided"}, "values": {"magnetic order": "ferromagnetic", "net spin moment": 1.0, "spin moment of Ti": 0.71}, "volume_above_measured_percent": 5.3, "vCPU_hours": 6.9, "longest_run": "Our DFT code, HSE06 relaxation (16 atoms, 32 k-points, spin-polarised, 12 steps): 5.5 min on 16 vCPUs (Intel Xeon)"}, {"method": "HSE06+D3", "program": "our DFT code", "qualified_as": {"magnetic order": "undecided"}, "values": {"magnetic order": "ferromagnetic", "net spin moment": 1.0, "spin moment of Ti": 0.72}, "volume_above_measured_percent": -6.7, "vCPU_hours": 8.9, "longest_run": "Our DFT code, r²SCAN+rVV10 relaxation (8 atoms, 7×7×7 k-mesh, spin-polarised, 20 steps): 6.8 min on 16 vCPUs (AMD EPYC)"}, {"method": "HSEsol", "program": "our DFT code", "qualified_as": {"magnetic order": "undecided"}, "values": {"magnetic order": "ferromagnetic", "net spin moment": 1.0, "spin moment of Ti": 0.7}, "volume_above_measured_percent": 2.3, "vCPU_hours": 29, "longest_run": "Our DFT code, HSEsol relaxation (16 atoms, 32 k-points, spin-polarised, 13 steps): 59 min on 16 vCPUs (AMD EPYC)"}, {"method": "PBE0", "program": "our DFT code", "qualified_as": {"magnetic order": "undecided"}, "values": {"magnetic order": "ferromagnetic", "net spin moment": 1.0, "spin moment of Ti": 0.71}, "volume_above_measured_percent": 5.1, "vCPU_hours": 6.9, "longest_run": "Our DFT code, PBE0 single point (16 atoms, 32 k-points, spin-polarised): 7.0 min on 16 vCPUs (Intel Xeon)"}, {"method": "r²SCAN0", "program": "our DFT code", "qualified_as": {"magnetic order": "undecided"}, "values": {"magnetic order": "ferromagnetic", "net spin moment": 1.0, "spin moment of Ti": 0.72}, "volume_above_measured_percent": -1.9, "vCPU_hours": 5.9, "longest_run": "Our DFT code, r²SCAN0 single point (16 atoms, 32 k-points, spin-polarised): 4.1 min on 16 vCPUs (AMD EPYC)"}, {"method": "r²SCANh", "program": "our DFT code", "values": {"magnetic order": "ferromagnetic", "net spin moment": 1.0, "spin moment of Ti": 0.72}, "volume_above_measured_percent": -2.0, "vCPU_hours": 6.6, "longest_run": "Our DFT code, r²SCANh single point (16 atoms, 32 k-points, spin-polarised): 9.4 min on 16 vCPUs (Intel Xeon)"}]}, "without_a_value": [{"methods": ["AM05 in VASP"], "why": "It gave no result. The electrons did not reach self-consistency."}], "notes_on_the_results": {"notes_on_several_methods": [{"methods": ["LDA", "BLYP", "PBE", "PBEsol", "revPBE", "RPBE", "BEEF-vdW", "PBE+D3", "revTPSS", "r²SCAN in ABINIT 10.8.3", "B3LYP"], "note": "Its relaxed structure has space group Pm-3m."}, {"methods": ["rev-vdW-DF2", "vdW-DF2", "vdW-DF3-opt2", "SCAN", "HSE06"], "note": "Its relaxed structure has space group Pm-3m, to within 0.1 Å."}]}}